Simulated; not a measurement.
{"formula": "Y5IrZn4", "space_group": "P4/mmm", "property": "relaxed structure and formation energy", "method": {"name": "r²SCAN", "program": "dft", "known_error": "On alloys and other crystals with few anions or none in our tests, it missed measured formation enthalpies by 0.05 eV per atom and volumes by 1.5% on average. Its competing phases and elements may have used any of our builds. Put on one zero, their energies agreed within 0.13 meV per atom in nine of ten, but about one magnetic run in fifty ended in another state."}, "notes": ["A learned potential took the relaxation's first steps, and DFT finished it. No distortion of lower symmetry was looked for, except any that an order of spins or orbitals brings, so the crystal may be unstable against one.", "The values with spin–orbit coupling rest on a further run, with no atom moved. All the others leave it out.", "The hull is built from a list of measured and predicted phases of these elements, in the same method. Most of those were relaxed by a learned potential and then loosely by DFT, which in a few left the potential's cell as it was.", "In our tests the cohesive energies of 22 transition metals missed by 0.4 eV per atom on average, and a compound carries its elements' errors in proportion.", "The states at the Fermi level are averaged over about 0.1 eV.", "A label such as Y1 counts that element's sites, in the structure's order.", "The formation energy is relative to hcp Y (ferromagnetic in r²SCAN, unlike the real metal; the moments lower that metal by about 40 meV per Y atom), fcc Ir and hcp Zn.", "Our list of phases has no other structure of this formula, so none was compared."], "structure": {"cell": {"a": 3.527, "c": 17.714}, "sites": [["Y", "1a", 0, 0, 0], ["Y", "2g", 0, 0, 0.2033], ["Y", "2g", 0, 0, 0.4079], ["Ir", "1d", 0.5, 0.5, 0.5], ["Zn", "2h", 0.5, 0.5, 0.1018], ["Zn", "2h", 0.5, 0.5, 0.3023]], "relaxed_in": "r²SCAN", "before_relaxation": {"source": "a calculated one from the Alexandria database", "space_group": "P4/mmm", "cell": {"a": 3.559, "c": 17.716}, "sites": [["Y", "1a", 0, 0, 0], ["Y", "2g", 0, 0, 0.2029], ["Y", "2g", 0, 0, 0.4089], ["Ir", "1d", 0.5, 0.5, 0.5], ["Zn", "2h", 0.5, 0.5, 0.1016], ["Zn", "2h", 0.5, 0.5, 0.3021]]}}, "values": {"formation_energy_eV_per_atom": -0.495, "energy_above_hull_meV_per_atom": 27, "cohesive_energy_eV_per_atom": 3.86, "band_gap_eV": 0.0, "states_at_fermi_level_per_eV_per_atom": 0.73, "unenhanced_sommerfeld_coefficient_mJ_per_K2_per_mol_of_atoms": 1.73, "density_g_per_cm3": 6.77, "volume_Å3_per_atom": 22.04, "magnetic_order": "none", "formation_energy_with_spin_orbit_eV_per_atom": -0.49, "band_gap_with_spin_orbit_eV": 0.0, "states_at_fermi_level_with_spin_orbit_per_eV_per_atom": 0.74, "dimensions_of_bonding": 3, "is_polar": false, "nearest_neighbours_Å": {"Y–Ir": 2.98, "Y–Zn": 3.05}, "neighbours": {"Y1": "8 Zn at 3.08 Å and 6 Y (4 at 3.53 and 2 at 3.60 Å)", "Y2": "8 Zn (4 at 3.05 and 4 at 3.07 Å) and 6 Y (4 at 3.53, 1 at 3.60 and 1 at 3.62 Å)", "Y3": "4 Ir at 2.98 Å, 4 Zn at 3.12 Å and 6 Y (1 at 3.26, 4 at 3.53 and 1 at 3.62 Å)", "Ir": "8 Y at 2.98 Å and 2 Zn at 3.50 Å", "Zn1": "8 Y (4 at 3.07 and 4 at 3.08 Å)", "Zn2": "8 Y (4 at 3.05 and 4 at 3.12 Å) and 1 Ir at 3.50 Å"}, "shortest_distances_of_other_pairs_Å": {"Ir–Ir": 3.53, "Zn–Zn": 3.53}, "lowest_mixture_of_other_formulas": [{"formula": "Y6IrZn5", "space_group": "Cmmm", "share_of_atoms": 0.686, "formation_energy_eV_per_atom": -0.5, "structure_is_from": "Alexandria"}, {"formula": "YZn2", "space_group": "Imma", "share_of_atoms": 0.171, "formation_energy_eV_per_atom": -0.453, "structure_is_by_analogy": true}, {"formula": "Y7Ir3", "space_group": "Pnma", "share_of_atoms": 0.143, "formation_energy_eV_per_atom": -0.713, "structure_is_by_analogy": true}], "energy_above_that_mixture_meV_per_atom": 27}, "notes_on_the_results": {"notes": ["No lower state came from starting with parallel or opposed spins. The first, coarse run had moments, which died in the relaxation."]}, "run_times": {"relaxation_and_ground_state": ["The learned potential PET-MAD, first guess at the structure, which DFT may not use (10 atoms): 8 s on 4 vCPUs (Intel Xeon).", "r²SCAN single point, 16 runs (10 atoms): from 9 s (144 k-points, light settings) to 35 s (144 k-points, spin-polarised, light settings) on 4 vCPUs, summing to 5.2 min.", "r²SCAN single point, 5 runs (20 atoms, spin-polarised, light settings): from 11 s (81 k-points) to 14 s (98 k-points) on 16 vCPUs (AMD EPYC), summing to 61 s.", "r²SCAN relaxation, 2 runs (10 atoms, 256 k-points, spin-polarised, 5 steps): 19 to 21 s each on 16 vCPUs (AMD EPYC).", "r²SCAN single point with band energies (10 atoms, 256 k-points, bands at 130 k-points): 12 s on 16 vCPUs (AMD EPYC).", "r²SCAN single point with density of states (10 atoms, 98 k-points, 784-point k-mesh for the density of states): 29 s on 4 vCPUs (Intel Xeon).", "r²SCAN+SOC single point with density of states (10 atoms, 98 k-points, 784-point k-mesh for the density of states): 21 s on 16 vCPUs (AMD EPYC).", "Together these used 59 vCPU-minutes."]}}